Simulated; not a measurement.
{"material": "amorphous Sb₇Te₇₉S₁₄", "nominal_atomic_percent": {"S": 14.0, "Sb": 7.0, "Te": 79.0}, "how_its_cells_were_made": "A learned potential (a NEP) cooled 6 melts of about 100 atoms (starting temperature 1200 K) at 0.7 to 2.1 K/ps, under 0.3 GPa, and another, PET-MAD, annealed them. VASP, in r²SCAN+rVV10 without spin, then relaxed each glass's atoms and volume at 0 K. The melts were cooled under a load, which was chosen to bring six trial glasses near their measured densities. So fast a quench leaves more disorder than a real glass has, and the composition may really crystallise or unmix.", "cell": "Number 6 of 6. One cell's values scatter about the glass's.", "atoms_in_the_cell": {"S": 14, "Sb": 8, "Te": 80}, "structure": {"method": "A learned potential's quench, last relaxed in r²SCAN+rVV10 by our DFT code.", "cubic_cell_side_angstrom": 15.189, "positions_angstrom": {"S": [[9.05, 3.57, 9.02], [5.16, 8.3, 5.66], [14.04, 5.48, 5.48], [1.69, 4.66, 3.14], [13.88, 3.0, 2.82], [4.39, 0.81, 8.34], [14.12, 2.87, 11.51], [6.52, 1.07, 10.89], [13.96, 6.42, 2.16], [12.92, 14.8, 12.2], [9.66, 0.44, 10.62], [1.66, 1.06, 3.7], [8.37, 3.11, 12.6], [7.54, 8.8, 13.79]], "Sb": [[5.05, 14.42, 10.14], [11.87, 8.98, 9.47], [0.39, 6.74, 3.95], [14.79, 5.04, 12.26], [0.26, 2.92, 4.77], [6.29, 2.4, 8.82], [12.42, 4.84, 3.7], [10.32, 3.06, 11.03]], "Te": [[3.2, 1.63, 0.76], [8.4, 5.36, 13.47], [11.02, 3.21, 5.89], [5.85, 0.84, 4.64], [6.03, 13.71, 13.29], [10.58, 6.31, 6.6], [8.35, 6.38, 4.87], [12.81, 9.42, 5.04], [8.45, 12.59, 12.36], [14.32, 11.79, 0.51], [11.76, 12.83, 2.6], [0.71, 6.98, 9.32], [11.81, 14.83, 10.08], [6.26, 9.55, 11.88], [11.63, 12.85, 14.93], [11.34, 1.55, 1.17], [1.21, 3.1, 9.1], [1.65, 9.93, 5.9], [4.91, 5.13, 14.82], [0.7, 1.51, 14.68], [10.87, 11.92, 10.23], [3.94, 12.82, 2.24], [13.15, 11.78, 11.95], [4.95, 4.51, 10.28], [4.11, 8.63, 7.87], [3.97, 9.84, 4.17], [1.08, 7.6, 14.47], [0.53, 13.66, 4.04], [10.05, 9.15, 7.13], [2.39, 8.76, 10.72], [2.64, 13.48, 14.99], [3.85, 4.95, 4.18], [14.13, 0.68, 6.6], [8.41, 3.48, 4.12], [1.14, 11.44, 13.8], [7.73, 12.14, 5.34], [12.06, 8.21, 14.41], [12.49, 6.19, 9.28], [4.89, 2.41, 13.91], [10.35, 14.73, 6.91], [12.81, 2.67, 8.0], [3.16, 12.6, 8.11], [6.57, 11.98, 1.63], [10.65, 9.65, 3.31], [15.12, 10.85, 3.83], [8.27, 6.09, 9.31], [0.79, 4.31, 14.85], [10.73, 6.04, 11.67], [1.42, 12.4, 10.24], [7.35, 0.09, 1.27], [3.06, 0.63, 5.77], [3.21, 6.96, 12.75], [6.57, 9.26, 2.38], [5.26, 13.35, 5.24], [6.57, 5.77, 7.14], [12.77, 2.07, 13.59], [4.52, 11.31, 13.12], [4.97, 8.26, 0.34], [13.89, 12.6, 7.67], [13.87, 9.02, 1.18], [8.27, 13.15, 7.89], [9.0, 4.48, 0.88], [13.59, 9.03, 12.15], [2.95, 3.59, 6.7], [5.38, 11.0, 8.74], [8.3, 9.16, 9.36], [6.4, 4.34, 2.0], [11.69, 12.47, 5.92], [13.07, 4.76, 14.56], [13.49, 14.99, 2.59], [9.65, 0.02, 14.8], [8.64, 0.44, 3.68], [3.01, 2.92, 11.46], [2.09, 6.36, 6.97], [0.76, 0.35, 9.0], [2.48, 8.44, 1.75], [2.4, 14.83, 11.42], [9.28, 10.73, 14.24], [14.37, 9.93, 8.26], [10.16, 7.24, 1.97]]}}, "density": {"method": "The volume that VASP's r²SCAN+rVV10 gave after the learned potential's quench.", "known_error": "It was about 4% under the measured density in 32 chalcogenide glasses and films.", "g_per_cm3": 5.51}, "thermal_conductivity": {"method": "Calculated by the harmonic theory of Allen and Feldman, in r²SCAN+rVV10 without spin, by our plane-wave PAW DFT code. That relaxed the cell's atoms again at its volume, to 0.003 eV/Å, and found its force constants by perturbation theory, at 300 eV and Γ. They were interpolated to 4×4×4 wavevectors, with the long-ranged forces of the Born charges. A mode's diffusivity sums its couplings to the others by the heat flux, and we gave that sum's delta function a Gaussian's standard deviation of 0.28 meV, which is four spacings of the lower half of the modes. The modes have Bose–Einstein statistics, and the structure is frozen at every temperature. Anharmonicity, the long free paths of sound waves, any electrons' heat and a film's interfaces are left out.", "known_error": "It usually reads low, and it failed its check on changes. For about 35 chalcogenide glasses and films at room temperature, it gave a median of about 0.75 of the measured value, and 0.6 to 1.15 for eight in ten. Most bulk selenides read about 0.7, as did Ge₂Sb₂Te₅, the best-measured film, while one laboratory's films and two Te-rich glasses mostly read high. It followed the changes among bulk Ge–Ga–Se glasses, but among like tellurides it did worse than assuming none. Other temperatures are unchecked, and many such glasses soften or crystallise below 600 K.", "cautions": ["Some of these results are doubtful; see the notes after them."], "at_300_k_w_per_m_k": 0.155, "along_x_y_and_z_at_300_k_w_per_m_k": [0.144, 0.162, 0.16], "by_temperature_w_per_m_k": {"100 K": 0.146, "150 K": 0.152, "200 K": 0.154, "250 K": 0.155, "300 K": 0.155, "400 K": 0.156, "500 K": 0.156, "600 K": 0.156}, "notes_on_the_results": {"cautions": ["In this cell, some interpolated modes away from Γ are imaginary, and are left out."]}}, "dielectric_response": {"method": "Perturbation theory in r²SCAN+rVV10 by our DFT code, on one shifted k-point, with the ions' part from the harmonic modes at Γ. One soft mode can dominate that part in a cell.", "known_error": "These weren't checked against measurements, and defect levels in a quenched cell's gap can inflate them. In 99 chalcogenide cells the electronic constant was a median 6% above that of a method in VASP, and the static one 9%. In this cell, the program warned that the k-points may be too few for this response.", "electronic_dielectric_constant": 22.4, "static_dielectric_constant": 58.2, "mean_born_charges_e": {"S": -2.76, "Sb": 4.0, "Te": 0.08}}, "notes_on_the_results": {"remarks": ["2 of the 6 melts showed Bragg peaks at first, and ended amorphous only when cooled again, faster."]}, "run_times": ["r²SCAN+rVV10 relaxation, perturbation theory with a field and Allen–Feldman sums in our DFT code (102 atoms): 3,414 s on 16 vCPUs (AMD EPYC)."]}